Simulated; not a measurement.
{"title": "HF breaking the Si–Ge back bond of (*Ge)₂(*GeH)Si(OH), with H₂O as the proton's relay, on Si₀.₅Ge₀.₅(100), with OH on each dimer's Si and H on its Ge, on alternate sides of the row, at site 4", "sort": "cleavage of a back bond", "process": "chemical etching, by neutral molecules or atoms in a vacuum, with no ions, light or solvent", "equation": "(*Ge)₂(*GeH)Si(OH) + HF(g) + H₂O(g) → (*Ge)(*GeH)SiF(OH) + *GeH + H₂O(g)", "notation": "A star marks an atom that is bound to the rest of the solid, a dot a dangling bond, and (g) one molecule or atom in the gas.", "surface": "Si₀.₅Ge₀.₅(100), with OH on each dimer's Si and H on its Ge, on alternate sides of the row.", "molecules": ["HF, hydrogen fluoride", "H₂O, water"], "series": [{"series": "A molecule breaks one of a surface atom's bonds (the proton's relay: H₂O; the surface: Si₀.₅Ge₀.₅(100), with OH on each dimer's Si and H on its Ge, on alternate sides of the row; the site: 4; the bond: to *Ge (a back bond); the atom's end groups: (OH); the atom's bonds to the solid: 3)", "what_changes": "the etchant", "here": "HF"}, {"series": "A molecule breaks one of a surface atom's bonds (the etchant: HF; the surface: Si₀.₅Ge₀.₅(100), with OH on each dimer's Si and H on its Ge, on alternate sides of the row; the site: 4; the bond: to *Ge (a back bond); the atom's end groups: (OH); the atom's bonds to the solid: 3)", "what_changes": "the proton's relay", "here": "H₂O"}, {"series": "A molecule breaks one of a surface atom's bonds (the etchant: HF; the proton's relay: H₂O; the surface: Si₀.₅Ge₀.₅(100), with OH on each dimer's Si and H on its Ge, on alternate sides of the row; the site: 4; the atom's end groups: (OH); the atom's bonds to the solid: 3; the kind of bond: one to the solid)", "what_changes": "the bond", "here": "to *Ge (a back bond)"}, {"series": "A molecule breaks one of a surface atom's bonds (the etchant: HF; the proton's relay: H₂O; the atom's end groups: (OH); the atom's bonds to the solid: 3; the kind of bond: one to the solid)", "what_changes": "the surface and its site, and where an atom has unlike bonds the one that breaks", "here": "Si₀.₅Ge₀.₅(100), with OH on each dimer's Si and H on its Ge, on alternate sides of the row; site 4; (*Ge)₂(*GeH)Si(OH); bond to *Ge (a back bond)"}], "method": {"slab": "The slab was cut from the bulk crystal, with 7 atomic layers and an H-capped back. The lowest 2 layers and their H are held. The best arrangements from annealing with the learned potential PET-MAD-S were at most 0.01 eV lower in DFT. For this record DFT relaxed all but the 32 held atoms of the slab's 84 (Ge₂₈Si₂₈H₂₄O₄), in a periodic cell of 11.07 by 11.07 Å at 90° (1.22 nm²) that is 27.5 Å high. The cell's sides and the held atoms' places were set beforehand, with our DFT code, another plane-wave PAW code.", "dft": "Plane-wave PAW DFT in VASP 6.6.1, with a cutoff of 500 eV, a 2×2 mesh of k-points shifted from Γ by 0.5 and 0.5 of a step, Gaussian smearing of 0.01 eV and a dipole correction. Each gas is one molecule in a box, at the same cutoff. The PAW datasets are VASP's F_GW_new, Ge_GW, Ge_d, H_GW, O_GW_new and Si, whose projectors are applied in real space on slabs. Of an element's two, the one with the d shell as valence is for its atoms in the bonds that the search named, those that leave, those bound to N, O or F before the step, and a gas's. Structures were converged on r²SCAN+rVV10's own forces, to 0.03 eV/Å unless a doubt says otherwise, by our optimiser, in which a learned potential only chooses the next point. Each energy is then a single point from a fresh start, with its total moment held at a whole number. Where a closed shell on a slab had orbitals that polarise easily, or a narrow gap, a start with opposed moments was tried too, and a triplet if that won, if the gap was narrow or, in r²SCAN+rVV10, if one atom had filled and empty levels close together. A molecule with a small gap was tried at other total moments. Other methods began from r²SCAN+rVV10's moments, and on a slab kept an open shell's total. The lowest state is given, and that search can miss a lower one. The values in HSE06-D3(BJ), rev-vdW-DF2 and RPBE are such single points on r²SCAN+rVV10's structures, and not those methods' own minima or saddles. RPBE has no dispersion term, so can put a state that dispersion binds, as it does a large adsorbed molecule, far too high. Short launches in RPBE start each run, seed its spins, and print the charges of r²SCAN+rVV10's orbitals, which they then hold still. Their energies and forces, of which VASP can warn, aren't used. HSE06's exact exchange is on VASP's coarser grid (PRECFOCK = Fast), which by an estimate puts about 1% of such cases off by 0.02 to 0.05 eV, or over 10% of a small value.", "search": "Paths were searched with the potential PET-MAD (PET-MAD-S 1.6, learned from r²SCAN without spin), with D3(BJ) added. From 2 choices of reacting atoms it relaxed 179 poses with the bonds half made, tried to climb from 26 of them to saddles, and drove the bonds from 16 other starts, and found 7 paths, repeats included. 4 of the lowest paths were then tried in DFT. Each saddle has a negative curvature in DFT, and was followed down on both sides. A lower path, or another reaction altogether, may exist. Any barrier between the gas and the path's start wasn't searched for in DFT. Beside those counts, a second search from 40 new starts, with another learned potential, offered DFT one further path. The lowest product was also sought by a second search, from new starts. Adsorbed forms were then sought again, by 238 relaxations on PET-MAD, this time also keeping those in which a proton passes to a base. DFT relaxed 4 of the new forms, which gave the adsorbed complex. ", "zero_point_terms": "They are harmonic, from the vibrations of 16 atoms at and around the reacting bonds, with all the others held. DFT's are from central differences of 0.03 Å, which soften the turning of an X–H, so that a free H₂'s or HF's reads up to about 200i cm⁻¹. "}, "known_errors": ["Where 17 saddles from the same search were set against experiments, mostly for small molecules on silicon and metals, r²SCAN+rVV10's energy from the gas was off by 0.38 eV on average (70% of their mean size), and too low in 16. Against seven measured activation energies of eliminations from silanes, halodisilanes and germanes in the gas, r²SCAN+rVV10 with zero-point terms was off by 0.18 eV on average (8%), and missed our mark on the changes between like reactions (0.28 eV off, or about 100% of their mean size). On those molecules ωB97M-V (7%) and CCSD(T) (5%) met our marks. The highest step of one atom's removal didn't predict the measured activation energies of eight whole etches of Si and SiO₂, and missed our mark. Three of those, all by halogens or their atoms, had a stage for which no path to a stable product was found, and the other five were off by 0.8 eV on average (about 80%). These checks, and any counts of repeated searches, are from calculations in our DFT code, another code. The quickest 26 of 28 steps that were searched afresh in both codes had the same sort of outcome, though in one a search found only a part of the path. Their r²SCAN+rVV10 barriers and other energies differed by a mean 0.018 eV (under 2%), and by at most 0.05 eV but for two reaction energies (0.13 and 0.28 eV), whose searches probably found different products. The other 2 weren't compared.", "In a random 44 steps with a whole barrier, a harder search from another seed moved that by a mean 0.04 eV (3%), and lowered no highest saddle by over 0.05 eV, but in two it found only a barrier 0.3 or 0.5 eV (5 or 48%) higher. Of eight with a partial or stray path, it lowered one by 1.05 eV (75% of those barriers' mean). Of 11 with no barrier, it gave a saddle in one. ", "Energies are electronic ones, extrapolated to no smearing, with no zero-point, thermal or entropy terms and no spin–orbit coupling. They hold for this slab and coverage, and the slab's size wasn't varied for this case.", "A lower adsorbed form may still lie nearby. "], "doubts": ["The alloy is one random arrangement, with each layer half Ge and every dimer Si–Ge, whereas Ge gathers at a real face."], "reacting_bonds": {"mechanism_searched": "The reacting Si atom gains F, and the Ge atom from which it parts gains H. The proton goes by way of H₂O, which takes it and gives up one of its own.", "site_and_mechanism": "by a relay", "bonds_to_form": ["Si53–F85", "O87–H86", "Ge45–H88"], "bonds_to_break": ["F85–H86", "O87–H88", "Si53–Ge45"]}, "outcome": "Two saddles were found on the path. On the way other bonds change, and later change back (in intermediate 1, F85–H88 formed). The first saddle only exchanges the acid's proton with one of the water's, which the step doesn't need. At the second the bond has already parted, and the water delivers the proton. ", "values": [{"quantity": "barrier", "definition": "The energy of saddle 2 less that of the adsorbed complex. It's the path's largest rise from a minimum to a later saddle. The path itself starts 0.18 eV above the latter, and no barrier between those two was calculated.", "eV": {"r²SCAN+rVV10": 1.27, "HSE06-D3(BJ)": 1.47, "rev-vdW-DF2": 1.25, "RPBE": 1.45}, "agreement": "The slab's 3 methods with dispersion span 0.22 eV, or 17% of r²SCAN+rVV10's value.", "zero_point_term_to_add_eV": {"r²SCAN+rVV10": -0.12}}, {"quantity": "saddle's energy from the gas", "definition": "The energy of saddle 2 less that of the reactants apart. It's negative where the saddle lies below the gas's level.", "eV": {"r²SCAN+rVV10": -0.18, "HSE06-D3(BJ)": 0.15, "rev-vdW-DF2": -0.11, "RPBE": 0.83}, "agreement": "The slab's 3 methods with dispersion disagree on the sign, and span 0.33 eV, or 183% of r²SCAN+rVV10's value. RPBE, without dispersion, has the opposite sign to r²SCAN+rVV10.", "zero_point_term_to_add_eV": {"r²SCAN+rVV10": 0.06}}, {"quantity": "reverse barrier", "definition": "The energy of saddle 2 less that of the path's end. It's the largest such rise on the way back from the path's end.", "eV": {"r²SCAN+rVV10": 1.21, "HSE06-D3(BJ)": 1.27, "rev-vdW-DF2": 1.1, "RPBE": 1.16}, "agreement": "The slab's 3 methods with dispersion span 0.17 eV, or 14% of r²SCAN+rVV10's value.", "zero_point_term_to_add_eV": {"r²SCAN+rVV10": -0.04}}, {"quantity": "adsorption energy", "definition": "The energy of the adsorbed complex less that of the reactants apart. It's negative where the gas binds, before it reacts. Only places near the reacting sites were searched.", "eV": {"r²SCAN+rVV10": -1.45, "HSE06-D3(BJ)": -1.32, "rev-vdW-DF2": -1.36, "RPBE": -0.62}, "agreement": "The slab's 3 methods with dispersion agree on the sign, and span 0.13 eV, or 9% of r²SCAN+rVV10's value. RPBE, without dispersion, has the same sign as r²SCAN+rVV10.", "zero_point_term_to_add_eV": {"r²SCAN+rVV10": 0.18}}, {"quantity": "reaction energy", "definition": "The energy of the products apart less that of the reactants apart. It's negative where the step releases energy. The surface after was relaxed from this path's end, and may not be in its lowest form.", "eV": {"r²SCAN+rVV10": -0.9, "HSE06-D3(BJ)": -0.68, "rev-vdW-DF2": -0.76, "RPBE": -0.36}, "agreement": "The slab's 3 methods with dispersion agree on the sign, and span 0.22 eV, or 24% of r²SCAN+rVV10's value. RPBE, without dispersion, has the same sign as r²SCAN+rVV10.", "zero_point_term_to_add_eV": {"r²SCAN+rVV10": 0.03}}, {"quantity": "reaction energy before anything leaves", "definition": "The energy of the path's end less that of the reactants apart.", "eV": {"r²SCAN+rVV10": -1.39, "HSE06-D3(BJ)": -1.12, "rev-vdW-DF2": -1.2, "RPBE": -0.33}, "agreement": "The slab's 3 methods with dispersion agree on the sign, and span 0.27 eV, or 19% of r²SCAN+rVV10's value. RPBE, without dispersion, has the same sign as r²SCAN+rVV10.", "zero_point_term_to_add_eV": {"r²SCAN+rVV10": 0.11}}, {"quantity": "desorption energy of what leaves", "definition": "The energy of the products apart less that of the path's end. It includes the surface's relaxation afterwards, and no barrier to it was searched for.", "eV": {"r²SCAN+rVV10": 0.49, "HSE06-D3(BJ)": 0.43, "rev-vdW-DF2": 0.44, "RPBE": -0.03}, "agreement": "The slab's 3 methods with dispersion agree on the sign, and span 0.06 eV, or 12% of r²SCAN+rVV10's value.", "zero_point_term_to_add_eV": {"r²SCAN+rVV10": -0.08}}], "rate_constants": {"about": "log₁₀ of rates in s⁻¹ over one saddle at one site, by harmonic transition-state theory. Each takes its method's energies, and r²SCAN+rVV10's quantum vibrations of the atoms that the zero-point terms cover, with those under 50 cm⁻¹ raised to that. The spread is that of the methods with dispersion. It isn't the whole error, since tunnelling, other paths, anharmonic motion and the other atoms' entropy are left out. None is given where a barrier is too low for the theory, or from a molecule that the method binds by under 3kT. They haven't been checked against measurements, and aren't rates of growth or etching.", "tables": [{"of": "From the adsorbed complex over saddle 2. The molecule can desorb instead, so this doesn't rank gases by how readily they react.", "rates": [{"celsius": 25, "log10_per_second": {"r²SCAN+rVV10": -7.7, "HSE06-D3(BJ)": -11.0, "rev-vdW-DF2": -7.3, "RPBE": -10.6}, "spread_in_decades": 3.7}, {"celsius": 250, "log10_per_second": {"r²SCAN+rVV10": 0.7, "HSE06-D3(BJ)": -1.2, "rev-vdW-DF2": 1.0, "RPBE": -1.0}, "spread_in_decades": 2.2}, {"celsius": 600, "log10_per_second": {"r²SCAN+rVV10": 5.2, "HSE06-D3(BJ)": 4.1, "rev-vdW-DF2": 5.4, "RPBE": 4.2}, "spread_in_decades": 1.3}]}, {"of": "Backwards from the path's end over saddle 2. The molecule can desorb instead, so this doesn't rank gases by how readily they react.", "rates": [{"celsius": 25, "log10_per_second": {"r²SCAN+rVV10": -7.5, "HSE06-D3(BJ)": -8.4, "rev-vdW-DF2": -5.6, "RPBE": null}, "spread_in_decades": 2.8}, {"celsius": 250, "log10_per_second": {"r²SCAN+rVV10": 0.9, "HSE06-D3(BJ)": 0.4, "rev-vdW-DF2": 2.0, "RPBE": null}, "spread_in_decades": 1.6}, {"celsius": 600, "log10_per_second": {"r²SCAN+rVV10": 5.4, "HSE06-D3(BJ)": 5.1, "rev-vdW-DF2": 6.0, "RPBE": null}, "spread_in_decades": 0.9}]}]}, "notes": ["A separate search over sites and conformers found no product of this equation alone that lies more than 0.05 eV below this path's."], "states": {"about": "All of these are r²SCAN+rVV10's, unless a key names another method. An atom's number is its place in the cell, and a bonded neighbour is any atom within about 1.3 times the sum of the covalent radii, which at a saddle can be a mere contact. Energies count from the surface before the step, with any arriving gas far away. An imaginary wavenumber is from DFT's curvature along a direction that the optimiser's model gave, so its size is roughly a lower limit. Stiff vibrations are the harmonic ones above 1300 cm⁻¹, of the atoms around the reacting bonds alone. A slab's gap and edges are those of the whole thin slab at its k-points, surface states and underside included, so they aren't the material's own. Those points omit Γ, so they can overstate even the slab's gap, and serve only to compare states. Where a molecule has no bound empty level, its LUMO is a state of its box. The dipole is the whole cell's, and is positive where its positive end is on top. Bader's charges are left out where their basins were doubtful, and on a slab with covalent bonds between like atoms, where their signs can mislead. Hirshfeld's are on another scale, and are usually several times smaller. ", "in_order": [{"state": "the surface before the step", "is": "a minimum", "lengths_Å": {"Si53–Ge45": 2.39}, "stiff_vibrations_per_cm": [2057, 2065, 3806], "bonded_neighbours_Å": {"Ge45": "Si53 2.39, Si37 2.41, Si40 2.43, Ge52 2.45", "Si53": "O79 1.66, Ge46 2.39, Ge45 2.39, Ge50 2.46"}, "hirshfeld_charges_e": {"Ge45": -0.01, "Si53": 0.18}, "gap_eV": {"r²SCAN+rVV10": 1.49, "HSE06-D3(BJ)": 1.89}, "band_edges_from_the_vacuum_eV": {"r²SCAN+rVV10": {"highest_filled": -4.73, "lowest_empty": -3.24}, "HSE06-D3(BJ)": {"highest_filled": -4.99, "lowest_empty": -3.1}}, "dipole_e_Å": 0.22}, {"state": "the first arriving gas", "is": "a molecule of HF", "lengths_Å": {"F85–H86": 0.92}, "stiff_vibrations_per_cm": [4055], "bonded_neighbours_Å": {"F85": "H86 0.92", "H86": "F85 0.92"}, "hirshfeld_charges_e": {"F85": -0.22, "H86": 0.22}, "homo_lumo_gap_eV": {"r²SCAN+rVV10": 9.72, "HSE06-D3(BJ)": 10.73}}, {"state": "the second arriving gas", "is": "a molecule of H₂O", "lengths_Å": {"O87–H88": 0.96}, "stiff_vibrations_per_cm": [1629, 3778, 3882], "bonded_neighbours_Å": {"O87": "H88 0.96, H89 0.96", "H88": "O87 0.96"}, "hirshfeld_charges_e": {"O87": -0.31, "H88": 0.15}, "homo_lumo_gap_eV": {"r²SCAN+rVV10": 7.19, "HSE06-D3(BJ)": 7.95}}, {"state": "the adsorbed complex", "is": "a minimum off the path, the lowest that was found with the gas whole, which may lie at another site", "energy_eV": -1.45, "lengths_Å": {"O87–H86": 3.0, "F85–H86": 0.98, "O87–H88": 0.97, "H86–O79": 1.54, "O87–H80": 1.71}, "stiff_vibrations_per_cm": [1644, 2068, 2071, 2931, 3268, 3634, 3728], "bonded_neighbours_Å": {"O79": "H80 0.99, Si53 1.68", "H80": "O79 0.99", "F85": "H86 0.98", "H86": "F85 0.98", "O87": "H88 0.97, H89 0.97", "H88": "O87 0.97"}, "hirshfeld_charges_e": {"O79": -0.25, "H80": 0.12, "F85": -0.2, "H86": 0.12, "O87": -0.24, "H88": 0.13}, "gap_eV": {"r²SCAN+rVV10": 1.48, "HSE06-D3(BJ)": 1.88}, "dipole_e_Å": 0.01}, {"state": "the path's start", "is": "a minimum", "energy_eV": -1.27, "lengths_Å": {"Si53–F85": 3.73, "O87–H86": 1.47, "Ge45–H88": 3.53, "F85–H86": 0.99, "O87–H88": 0.97, "Si53–Ge45": 2.41}}, {"state": "saddle 1", "is": "a saddle", "energy_eV": -0.2, "lengths_Å": {"Si53–F85": 2.97, "O87–H86": 1.0, "Ge45–H88": 3.94, "F85–H86": 1.76, "O87–H88": 1.0, "Si53–Ge45": 2.4}, "angles_deg": {"H86–F85–Si53": 153, "Ge45–Si53–F85": 71, "F85–H86–O87": 112, "H88–O87–H86": 90, "O87–H88–Ge45": 152, "Si53–Ge45–H88": 76}, "imaginary_wavenumber_per_cm": 713, "bonded_neighbours_Å": {"Ge45": "Si53 2.40, Si37 2.40, Si40 2.43, Ge52 2.44", "Si53": "O79 1.63, Ge46 2.39, Ge45 2.40, Ge50 2.44", "F85": "none", "H86": "O87 1.00", "O87": "H88 1.00, H86 1.00, H89 1.06", "H88": "O87 1.00"}, "hirshfeld_charges_e": {"Ge45": -0.01, "Si53": 0.18, "F85": -0.31, "H86": 0.16, "O87": -0.12, "H88": 0.17}, "gap_eV": {"r²SCAN+rVV10": 1.42, "HSE06-D3(BJ)": 1.82}, "dipole_e_Å": 0.31}, {"state": "intermediate 1", "is": "a minimum", "energy_eV": -1.2, "lengths_Å": {"Si53–F85": 3.36, "O87–H86": 0.96, "Ge45–H88": 4.39, "F85–H86": 2.92, "O87–H88": 1.44, "Si53–Ge45": 2.4}, "other_bonds_since_the_reactants": "F85–H88 formed"}, {"state": "saddle 2", "is": "a saddle", "energy_eV": -0.18, "lengths_Å": {"Si53–F85": 1.61, "O87–H86": 0.98, "Ge45–H88": 1.84, "F85–H86": 2.96, "O87–H88": 1.24, "Si53–Ge45": 3.47}, "angles_deg": {"H86–F85–Si53": 125, "Ge45–Si53–F85": 72, "F85–H86–O87": 65, "H88–O87–H86": 108, "O87–H88–Ge45": 161, "Si53–Ge45–H88": 67}, "imaginary_wavenumber_per_cm": 875, "stiff_vibrations_per_cm": [1321, 1634, 2022, 2056, 3225, 3581, 3742], "bonded_neighbours_Å": {"Ge45": "H88 1.84, Si40 2.43, Si37 2.43, Ge52 2.47", "Si53": "F85 1.61, O79 1.67, Ge50 2.41, Ge46 2.45", "F85": "Si53 1.61", "H86": "O87 0.98", "O87": "H86 0.98, H89 1.00, H88 1.24", "H88": "O87 1.24, Ge45 1.84"}, "hirshfeld_charges_e": {"Ge45": -0.07, "Si53": 0.3, "F85": -0.19, "H86": 0.16, "O87": -0.13, "H88": 0.05}, "gap_eV": {"r²SCAN+rVV10": 1.32, "HSE06-D3(BJ)": 1.7}, "dipole_e_Å": 0.34}, {"state": "the path's end", "is": "a minimum", "energy_eV": -1.39, "lengths_Å": {"Si53–F85": 1.62, "O87–H86": 0.96, "Ge45–H88": 1.54, "F85–H86": 2.06, "O87–H88": 2.92, "Si53–Ge45": 3.67}, "stiff_vibrations_per_cm": [1594, 2044, 2055, 2077, 3660, 3738, 3809], "bonded_neighbours_Å": {"Ge45": "H88 1.54, Si37 2.39, Si40 2.40, Ge52 2.43", "Si53": "F85 1.62, O79 1.67, Ge50 2.42, Ge46 2.45", "F85": "Si53 1.62", "H86": "O87 0.96", "O87": "H86 0.96, H89 0.97", "H88": "Ge45 1.54"}, "hirshfeld_charges_e": {"Ge45": 0.05, "Si53": 0.32, "F85": -0.18, "H86": 0.13, "O87": -0.27, "H88": -0.08}, "gap_eV": {"r²SCAN+rVV10": 1.61, "HSE06-D3(BJ)": 2.02}, "dipole_e_Å": 0.27}, {"state": "the surface after the step", "is": "a minimum", "lengths_Å": {"Si53–F85": 1.61, "Ge45–H88": 1.54, "Si53–Ge45": 3.68}, "stiff_vibrations_per_cm": [2057, 2058, 2083, 3750], "bonded_neighbours_Å": {"Ge45": "H88 1.54, Si37 2.38, Si40 2.40, Ge52 2.43", "Si53": "F85 1.61, O79 1.66, Ge50 2.42, Ge46 2.45", "F85": "Si53 1.61", "H88": "Ge45 1.54"}, "hirshfeld_charges_e": {"Ge45": 0.04, "Si53": 0.32, "F85": -0.19, "H88": -0.08}, "gap_eV": {"r²SCAN+rVV10": 1.62, "HSE06-D3(BJ)": 2.03}, "band_edges_from_the_vacuum_eV": {"r²SCAN+rVV10": {"highest_filled": -4.89, "lowest_empty": -3.27}, "HSE06-D3(BJ)": {"highest_filled": -5.17, "lowest_empty": -3.15}}, "dipole_e_Å": 0.12}, {"state": "the leaving gas", "is": "a molecule of H₂O", "lengths_Å": {"O87–H86": 0.96}, "stiff_vibrations_per_cm": [1628, 3780, 3883], "bonded_neighbours_Å": {"H86": "O87 0.96", "O87": "H86 0.96, H89 0.96"}, "hirshfeld_charges_e": {"H86": 0.15, "O87": -0.31}, "homo_lumo_gap_eV": {"r²SCAN+rVV10": 7.19, "HSE06-D3(BJ)": 7.95}}]}, "structures": {"about": "Positions in Å of the reacting groups and the atoms that hold them, with the vacuum along +z. The minima and saddles are r²SCAN+rVV10's. The slab is periodic in its plane, so two bonded atoms may be printed a cell apart.", "the path's start": "Si37 8.29 5.53 12.37; Si40 11.10 2.77 12.59; Ge45 9.65 4.25 13.89; Ge46 12.35 6.96 13.96; Ge50 8.77 7.80 15.11; Ge52 7.76 3.34 15.15; Si53 10.50 6.08 15.20; O79 10.71 5.78 16.80; F85 12.70 4.34 17.65; H86 12.07 3.58 17.64; O87 10.96 2.62 17.58; H88 10.19 3.01 17.15; H89 11.08 1.72 17.18", "saddle 1": "Si37 8.28 5.53 12.37; Si40 11.10 2.78 12.61; Ge45 9.66 4.27 13.88; Ge46 12.33 6.95 13.93; Ge50 8.78 7.81 15.11; Ge52 7.79 3.34 15.15; Si53 10.50 6.09 15.20; O79 10.80 5.74 16.76; F85 11.79 3.57 16.10; H86 12.23 2.39 17.33; O87 11.43 1.98 17.77; H88 10.83 2.59 17.25; H89 11.30 1.02 17.32", "saddle 2": "Si37 8.39 5.53 12.49; Si40 11.04 2.75 12.51; Ge45 9.79 4.21 13.98; Ge46 12.28 7.02 14.11; Ge50 8.58 8.04 15.19; Ge52 7.78 3.30 15.09; Si53 10.62 6.98 15.91; O79 11.06 8.20 16.96; F85 10.56 5.70 16.87; H86 12.10 3.20 16.47; O87 11.13 3.10 16.47; H88 10.68 3.76 15.52; H89 10.98 2.12 16.40", "the path's end": "Si37 8.29 5.54 12.35; Si40 11.11 2.71 12.53; Ge45 9.60 4.12 13.75; Ge46 12.35 7.02 14.09; Ge50 8.65 7.97 15.18; Ge52 7.79 3.35 15.17; Si53 10.69 6.89 15.89; O79 11.13 8.03 17.03; F85 10.59 5.54 16.78; H86 10.95 3.51 16.71; O87 11.08 2.75 16.14; H88 10.53 5.10 14.49; H89 11.06 1.96 16.70"}, "run_times": ["search for the step's paths with the learned potential PET-MAD and D3(BJ) (89 atoms): 4,200 s on 16 vCPUs (AMD EPYC).", "starts for a second search with the learned potential PET-MAD and D3(BJ) (89 atoms): 289 s on 8 vCPUs (AMD EPYC).", "searches for saddles and their ends with a learned potential, and not DFT (89 atoms): 84 s on one shared H100.", "single points on a second search's paths with the learned potential PET-MAD and D3(BJ) (89 atoms): 97 s on 4 vCPUs (AMD EPYC).", "search for the lowest product with the learned potential PET-MAD and D3(BJ), 2 runs (86 to 89 atoms): 332 to 359 s each on 16 vCPUs (AMD EPYC).", "first guesses at the step's saddles with the learned potential PET-MAD and D3(BJ) (86 atoms): 370 s on 16 vCPUs (AMD EPYC).", "relaxations with a learned potential, and not DFT (86 atoms): 16 s on one shared H100.", "checks of the proposed structures with the learned potential PET-MAD and D3(BJ) (86 atoms): 20 s on 8 vCPUs (AMD EPYC).", "search for adsorbed complexes with the learned potential PET-MAD and D3(BJ), 4 runs (89 atoms): 452 to 728 s each on 16 vCPUs (AMD EPYC, Intel Xeon).", "single points of a molecule or a capped cluster in HSE06-D3(BJ), ωB97M-V, r²SCAN+rVV10, in a triple-zeta basis, in PySCF (26 atoms): 441 s on 16 vCPUs (Intel Xeon).", "single points of a molecule or a capped cluster in HSE06-D3(BJ), ωB97M-V, r²SCAN+rVV10, in a triple-zeta basis, in PySCF, 2 runs (2 to 3 atoms): 10 to 12 s each on 8 vCPUs (AMD EPYC)."]}